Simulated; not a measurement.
{"material": "amorphous Nd₂Zr₂O₇ on 4H-SiC", "family": "amorphous insulators on GaN and silicon carbide", "design": {"channel": "4H-SiC", "host": "Nd", "guest": "Zr", "share": 0.5, "nitrogen": 0}, "what": "one cell of amorphous Nd₂Zr₂O₇", "formula": "Nd18Zr18O63", "method": "Quenched from the melt with the learned potential PET-MAD, which also gave the vibrations, and relaxed with its cell in r²SCAN (our DFT code). The gap with vibrations is from one snapshot, so its difference from the gap at rest is noisy. A gap is at Γ. It passes over one filled level for every 20 anions, and up to as many empty ones that are spread over fewer than ten atoms. The optical permittivity is from r²SCAN in VASP.", "check_against_measurements": {"summary": "Barriers for holes were compared with 18 photoemission values from three groups, mostly of simple oxides on GaN. A change of insulator within one group's values was 0.63 eV off, against 1.03 eV for predicting no change, but among the metal oxides alone it was hardly better than predicting no change. Barriers for electrons failed the same check (1.6 eV off, no better than no change), and oxynitrides, the interface's own dipole and the other properties are unchecked.", "properties": {"barrier for holes": {"bar": "missed, with an error in a change of 0.63 eV, where 0.5 was allowed and predicting no change gives 1.03", "least_change_taken_as_resolved": "0.65 eV"}}, "failed": {"barrier for electrons": "an error in a change of 1.63 eV, against a bar of 0.50 and 1.60 for predicting no change"}}, "known_limit": "Against 12 measured cases on GaN and SiC, ten of this method's conduction edges were within about 0.8 eV, as often high as low. MgO's was about 3 eV too low, and that of an oxide of Al and Ti 1.5 eV too high. So a change in the barrier for electrons between insulators was no better than predicting none. Where our DFT code holds a lanthanide's 4f shell in the core, it uses pslibrary's PAW files with an added f projector. That projector was set by agreement with VASP, so a repeat in VASP isn't wholly independent.", "caveats": ["The learned potential treated Nd as La. DFT has Nd with its 4f shell in the core, so the edges leave out any 4f levels.", "By our own rule, a cell is partly crystallised if its cations' strongest Bragg peak is over half a perfect crystal's. Glassy ones have 0.15 to 0.4 of it, and some lie between.", "The hybrid's gaps of these glasses can miss those of real films by about 2 eV either way. Silica's is 9.9 eV against a measured 8.9 (Afanas'ev and Stesmans, 2000), and MgO's barriers on GaN are 2.3 eV for holes and 0.1 for electrons, against a measured 1.2 and 2.8 (Supardan and colleagues, 2019)."], "quench_ps": 13.8, "partly_crystallised": false, "density_g_cm3": 5.969, "optical_permittivity_zz": 4.275, "gap_ev": {"r2scan": 4.049, "hse06": 5.089, "dielectric_dependent_pbe0": 5.7, "dielectric_dependent_pbe0_with_vibrations": 5.293}, "cations": {"Nd": {"anions_around": 7.167, "median_bond_angstrom": 2.468}, "Zr": {"anions_around": 5.944, "median_bond_angstrom": 2.104}}, "largest_force_left_ev_angstrom": 0.054, "structure_from_learned_potential": {"lattice_angstrom": [[11.529, 0.0, 0.0], [0.0, 11.529, 0.0], [0.0, 0.0, 11.529]], "sites_fractional": [["Zr", 0.6848, 0.0334, 0.0098], ["Zr", 0.3118, 0.5524, 0.6417], ["O", 0.1534, 0.2139, 0.1466], ["Nd", 0.973, 0.3619, 0.196], ["Nd", 0.3684, 0.2708, 0.0677], ["O", 0.37, 0.1268, 0.2231], ["Zr", 0.2201, 0.1707, 0.3003], ["Nd", 0.4919, 0.378, 0.4484], ["O", 0.3172, 0.2376, 0.4351], ["O", 0.2965, 0.6903, 0.3071], ["Zr", 0.2469, 0.8097, 0.0198], ["O", 0.9775, 0.9202, 0.1292], ["O", 0.484, 0.8648, 0.5545], ["Nd", 0.9135, 0.942, 0.3116], ["O", 0.6761, 0.5834, 0.2709], ["O", 0.5098, 0.8095, 0.3248], ["O", 0.0043, 0.6183, 0.9038], ["Zr", 0.7489, 0.6353, 0.4167], ["O", 0.7647, 0.5439, 0.711], ["O", 0.6696, 0.4986, 0.5031], ["Nd", 0.4186, 0.0659, 0.558], ["Zr", 0.4297, 0.0159, 0.9119], ["O", 0.7061, 0.5905, 0.0402], ["O", 0.734, 0.3286, 0.8734], ["O", 0.6778, 0.7347, 0.551], ["O", 0.1066, 0.8597, 0.9319], ["O", 0.1322, 0.5168, 0.5804], ["O", 0.3171, 0.3743, 0.6234], ["Nd", 0.2218, 0.2069, 0.7619], ["O", 0.5305, 0.1516, 0.9853], ["Zr", 0.6056, 0.5879, 0.6485], ["O", 0.5112, 0.937, 0.1009], ["Nd", 0.4471, 0.6026, 0.9156], ["O", 0.2568, 0.6038, 0.7974], ["Nd", 0.1462, 0.4806, 0.9663], ["Zr", 0.9879, 0.179, 0.4544], ["Zr", 0.146, 0.933, 0.5054], ["Zr", 0.3823, 0.7588, 0.4546], ["O", 0.0934, 0.8743, 0.6637], ["Nd", 0.6827, 0.8507, 0.747], ["O", 0.2625, 0.9197, 0.1486], ["O", 0.4117, 0.1155, 0.7657], ["Zr", 0.3448, 0.5483, 0.2134], ["Zr", 0.7116, 0.1626, 0.5591], ["Nd", 0.1015, 0.6312, 0.376], ["Zr", 0.63, 0.9052, 0.4442], ["O", 0.451, 0.6042, 0.5371], ["O", 0.109, 0.0575, 0.3641], ["O", 0.8387, 0.2703, 0.472], ["O", 0.0973, 0.2976, 0.3592], ["O", 0.2553, 0.4277, 0.131], ["O", 0.7418, 0.343, 0.188], ["O", 0.622, 0.2408, 0.4046], ["O", 0.0669, 0.2721, 0.5814], ["O", 0.485, 0.6173, 0.1237], ["O", 0.0332, 0.5461, 0.2072], ["Zr", 0.6196, 0.468, 0.1413], ["Nd", 0.0758, 0.6989, 0.7289], ["O", 0.5791, 0.6933, 0.7912], ["O", 0.571, 0.2438, 0.6216], ["Zr", 0.4161, 0.9579, 0.2445], ["O", 0.9601, 0.348, 0.9988], ["O", 0.751, 0.807, 0.3388], ["O", 0.4823, 0.4915, 0.7364], ["O", 0.278, 0.0967, 0.9556], ["O", 0.5207, 0.0241, 0.3792], ["O", 0.283, 0.3467, 0.8942], ["O", 0.3767, 0.8405, 0.9144], ["O", 0.246, 0.7153, 0.5605], ["O", 0.0462, 0.1428, 0.8447], ["O", 0.5206, 0.417, 0.9968], ["O", 0.9555, 0.3927, 0.7768], ["O", 0.2655, 0.6405, 0.049], ["O", 0.7562, 0.0475, 0.4143], ["O", 0.8304, 0.1773, 0.6942], ["O", 0.9068, 0.583, 0.4556], ["O", 0.8847, 0.821, 0.7946], ["Nd", 0.5432, 0.2937, 0.8176], ["Nd", 0.9217, 0.7873, 0.9962], ["O", 0.597, 0.9808, 0.8592], ["O", 0.6582, 0.9995, 0.6033], ["O", 0.8345, 0.0911, 0.9401], ["O", 0.2247, 0.0629, 0.6018], ["Nd", 0.0892, 0.062, 0.0345], ["O", 0.736, 0.8642, 0.0138], ["Nd", 0.8941, 0.4278, 0.5955], ["Nd", 0.9541, 0.0001, 0.7301], ["Zr", 0.1968, 0.3667, 0.4939], ["Nd", 0.8219, 0.5129, 0.8973], ["O", 0.9145, 0.1676, 0.281], ["O", 0.9751, 0.0226, 0.5302], ["O", 0.7093, 0.0634, 0.1782], ["O", 0.4766, 0.4205, 0.2445], ["Nd", 0.6294, 0.7603, 0.157], ["O", 0.2806, 0.4762, 0.3848], ["O", 0.0474, 0.8202, 0.4054], ["Zr", 0.7375, 0.1909, 0.2861], ["Zr", 0.8893, 0.2483, 0.8604], ["O", 0.3035, 0.9215, 0.4133]]}, "structure_after_r2scan": {"lattice_angstrom": [[11.122, 0.15, -0.431], [0.15, 11.374, 0.468], [-0.431, 0.468, 11.576]], "sites_fractional": [["Zr", 0.6965, 0.0475, 0.0245], ["Zr", 0.3096, 0.5516, 0.6376], ["O", 0.1074, 0.2149, 0.1463], ["Nd", 0.9646, 0.3674, 0.1869], ["Nd", 0.3952, 0.2776, 0.064], ["O", 0.349, 0.1352, 0.2099], ["Zr", 0.2063, 0.1798, 0.2956], ["Nd", 0.4903, 0.3881, 0.4527], ["O", 0.3177, 0.2265, 0.4416], ["O", 0.2957, 0.6865, 0.2912], ["Zr", 0.2475, 0.8042, 0.0094], ["O", 0.01, 0.8993, 0.1359], ["O", 0.4843, 0.8537, 0.5596], ["Nd", 0.9003, 0.9462, 0.282], ["O", 0.6673, 0.5906, 0.2878], ["O", 0.512, 0.8165, 0.3247], ["O", 0.987, 0.6183, 0.8961], ["Zr", 0.756, 0.6406, 0.4268], ["O", 0.8143, 0.5677, 0.7016], ["O", 0.6826, 0.4897, 0.5239], ["Nd", 0.4068, 0.0547, 0.5614], ["Zr", 0.4331, 0.0171, 0.9168], ["O", 0.7263, 0.6156, 0.0586], ["O", 0.736, 0.3523, 0.8212], ["O", 0.6833, 0.7347, 0.5555], ["O", 0.1004, 0.8741, 0.9238], ["O", 0.1354, 0.5083, 0.5652], ["O", 0.3317, 0.3688, 0.6248], ["Nd", 0.2138, 0.2147, 0.7685], ["O", 0.5408, 0.1632, 0.9683], ["Zr", 0.6237, 0.5874, 0.6513], ["O", 0.5063, 0.9495, 0.1019], ["Nd", 0.4422, 0.6062, 0.9059], ["O", 0.2419, 0.5915, 0.7837], ["Nd", 0.1374, 0.4683, 0.9468], ["Zr", 0.9888, 0.1631, 0.4583], ["Zr", 0.14, 0.9017, 0.5113], ["Zr", 0.385, 0.7559, 0.4412], ["O", 0.0701, 0.8182, 0.6579], ["Nd", 0.6638, 0.8559, 0.752], ["O", 0.264, 0.9144, 0.1316], ["O", 0.409, 0.1162, 0.761], ["Zr", 0.3324, 0.543, 0.2003], ["Zr", 0.7077, 0.1656, 0.5619], ["Nd", 0.0989, 0.6333, 0.3651], ["Zr", 0.6318, 0.9121, 0.4486], ["O", 0.4583, 0.5964, 0.5309], ["O", 0.1098, 0.0569, 0.3721], ["O", 0.8375, 0.2685, 0.465], ["O", 0.0889, 0.3031, 0.3578], ["O", 0.2514, 0.4095, 0.1224], ["O", 0.75, 0.3597, 0.1943], ["O", 0.6131, 0.2464, 0.4064], ["O", 0.0784, 0.2584, 0.5821], ["O", 0.478, 0.6285, 0.1115], ["O", 0.0265, 0.5575, 0.2006], ["Zr", 0.6225, 0.4901, 0.1468], ["Nd", 0.0241, 0.639, 0.7005], ["O", 0.6209, 0.6652, 0.8098], ["O", 0.5681, 0.2526, 0.6186], ["Zr", 0.4077, 0.9653, 0.2416], ["O", 0.9404, 0.3738, 0.988], ["O", 0.7515, 0.8126, 0.3447], ["O", 0.4803, 0.5057, 0.7385], ["O", 0.2868, 0.1068, 0.9586], ["O", 0.5083, 0.0303, 0.3811], ["O", 0.3043, 0.3485, 0.8856], ["O", 0.3813, 0.836, 0.9092], ["O", 0.2425, 0.7154, 0.5373], ["O", 0.0483, 0.135, 0.8512], ["O", 0.5403, 0.4314, 0.9953], ["O", 0.0148, 0.3789, 0.7778], ["O", 0.252, 0.6287, 0.0313], ["O", 0.7544, 0.0483, 0.4245], ["O", 0.8403, 0.1885, 0.6929], ["O", 0.9183, 0.574, 0.4682], ["O", 0.8543, 0.858, 0.8245], ["Nd", 0.5247, 0.3026, 0.7986], ["Nd", 0.9256, 0.7783, 0.0112], ["O", 0.6093, 0.9635, 0.89], ["O", 0.6421, 0.0058, 0.6073], ["O", 0.847, 0.1222, 0.9759], ["O", 0.2175, 0.0188, 0.6201], ["Nd", 0.1006, 0.0542, 0.0414], ["O", 0.7711, 0.887, 0.091], ["Nd", 0.8949, 0.4021, 0.6009], ["Nd", 0.9938, 0.9741, 0.7432], ["Zr", 0.2007, 0.3591, 0.491], ["Nd", 0.8004, 0.5253, 0.901], ["O", 0.9086, 0.1641, 0.2858], ["O", 0.9768, 0.0073, 0.5411], ["O", 0.6875, 0.0889, 0.1861], ["O", 0.4788, 0.4224, 0.2392], ["Nd", 0.6244, 0.7716, 0.1641], ["O", 0.2815, 0.4692, 0.3742], ["O", 0.0299, 0.8169, 0.3954], ["Zr", 0.7315, 0.204, 0.2961], ["Zr", 0.8963, 0.2545, 0.8584], ["O", 0.2976, 0.9179, 0.4013]]}, "run_times": ["r²SCAN and HSE06 on the channel's crystal in our DFT code (8 atoms): 8 s on 16 vCPUs (Intel Xeon).", "melt, quench and vibrations of the glass with PET-MAD, 6 runs (99 atoms): 1,212 to 2,314 s each on 4 vCPUs (AMD EPYC, Intel Xeon).", "r²SCAN relaxation of the glass in our DFT code, 6 runs (99 atoms): 131 to 801 s each on 16 vCPUs (AMD EPYC, Intel Xeon).", "levels of the glass in our DFT code, once with HSE06 and twice with dielectric-dependent PBE0, 6 runs (99 atoms): 216 to 398 s each on 16 vCPUs (AMD EPYC).", "melt and quench of the insulator on the channel with PET-MAD, 10 runs (268 atoms): 650 to 2,106 s each on 16 vCPUs (AMD EPYC, Intel Xeon).", "r²SCAN relaxation of the stack in our DFT code, 10 runs (364 atoms): 235 to 566 s each on 16 vCPUs (AMD EPYC, Intel Xeon)."]}